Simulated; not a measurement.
{"material": "amorphous La₄₇Hf₃₀Al₂₃ oxide", "nominal_atomic_percent": {"Al": 8.68, "Hf": 11.32, "La": 17.74, "O": 62.26}, "how_its_cells_were_made": "The learned potential PET-MAD-S 1.6 cooled 6 melts of about 98 atoms (starting temperature 4300 to 4500 K) at 95 to 99 K/ps, with its pressure corrected to DFT's, to 45% of their starting temperature, and then to 300 K in a few ps. VASP, in r²SCAN+rVV10 without spin, then relaxed each glass's atoms and volume at 0 K. Springs kept the hot anions from pairing. So fast a quench leaves more disorder than a real glass has, and the composition may really crystallise or unmix.", "cell": "Number 4 of 6. One cell's values scatter about the glass's.", "atoms_in_the_cell": {"Al": 8, "Hf": 12, "La": 18, "O": 63}, "structure": {"method": "A learned potential's quench, last relaxed in r²SCAN+rVV10 by our DFT code.", "cubic_cell_side_angstrom": 11.415, "positions_angstrom": {"Al": [[6.96, 0.1, 3.45], [1.53, 7.97, 7.49], [2.99, 1.8, 6.68], [7.68, 1.95, 8.88], [4.71, 2.78, 4.03], [11.38, 2.9, 6.89], [10.37, 3.64, 9.38], [6.01, 10.24, 1.05]], "Hf": [[10.83, 3.62, 0.76], [5.62, 3.08, 7.2], [11.11, 8.6, 10.54], [8.88, 0.25, 0.25], [0.61, 0.91, 9.42], [10.49, 7.14, 5.07], [7.19, 8.96, 5.76], [5.49, 4.5, 10.17], [3.96, 10.71, 7.31], [9.67, 8.52, 7.72], [9.98, 4.11, 3.76], [0.72, 11.0, 0.93]], "La": [[8.89, 8.95, 2.51], [5.24, 6.68, 7.55], [2.18, 5.35, 5.59], [8.37, 6.35, 11.38], [6.82, 2.75, 1.54], [9.34, 0.46, 6.15], [3.48, 4.58, 1.64], [1.72, 5.09, 9.7], [3.86, 0.01, 2.82], [6.82, 9.66, 9.21], [3.43, 8.04, 10.8], [1.19, 9.79, 4.89], [4.14, 1.22, 10.23], [1.07, 1.83, 4.07], [7.03, 5.73, 3.95], [4.51, 7.86, 3.03], [8.5, 5.14, 7.38], [0.62, 6.77, 1.81]], "O": [[6.44, 4.74, 6.29], [3.85, 5.61, 10.68], [2.95, 6.94, 1.48], [8.36, 10.11, 7.38], [9.12, 5.49, 4.99], [6.8, 4.71, 0.3], [4.6, 3.14, 0.12], [5.45, 4.04, 3.06], [0.23, 8.64, 8.53], [4.71, 9.1, 0.89], [1.07, 7.44, 5.86], [11.07, 2.77, 2.57], [10.86, 1.5, 7.85], [0.2, 5.49, 4.17], [5.35, 7.91, 9.4], [11.09, 8.24, 3.44], [8.54, 7.93, 4.59], [7.55, 9.95, 0.26], [7.44, 7.15, 2.03], [7.37, 1.94, 7.12], [5.24, 0.4, 0.76], [11.26, 4.25, 7.99], [7.86, 10.71, 4.69], [1.63, 2.91, 6.31], [11.28, 0.24, 5.05], [4.46, 10.55, 9.25], [8.81, 3.25, 8.89], [10.23, 10.77, 1.45], [5.61, 9.8, 6.81], [10.05, 5.11, 1.85], [7.85, 0.57, 2.01], [6.87, 5.57, 9.1], [2.21, 1.01, 8.28], [10.23, 4.9, 10.58], [8.15, 3.64, 3.26], [5.84, 7.59, 5.14], [2.53, 6.61, 7.98], [3.44, 5.8, 3.95], [0.97, 7.02, 10.58], [1.51, 11.35, 2.69], [5.77, 1.36, 3.77], [4.52, 1.34, 7.56], [7.95, 0.51, 9.82], [2.52, 9.36, 7.14], [6.08, 10.11, 2.84], [10.15, 6.72, 7.09], [0.21, 2.71, 10.23], [2.94, 0.36, 5.62], [1.28, 4.47, 0.74], [3.24, 9.44, 3.77], [1.85, 0.71, 11.11], [9.33, 2.2, 0.34], [10.48, 9.16, 6.01], [1.26, 9.23, 0.43], [6.12, 2.67, 9.33], [4.19, 3.01, 5.7], [7.63, 7.7, 7.32], [10.91, 10.88, 10.39], [10.16, 7.83, 0.74], [10.43, 2.92, 5.42], [3.24, 2.4, 3.13], [9.21, 8.36, 9.72], [4.41, 4.33, 8.28]]}}, "density": {"method": "The volume that VASP's r²SCAN+rVV10 gave after the learned potential's quench.", "known_error": "It was 4% from the measured density (root mean square) in 45 oxide glasses and dense films.", "g_per_cm3": 6.55}, "thermal_conductivity": {"method": "Calculated by the harmonic theory of Allen and Feldman, in r²SCAN+rVV10 without spin, by our plane-wave PAW DFT code. That relaxed the cell's atoms again at its volume, to 0.003 eV/Å, and found its force constants by perturbation theory, at 500 eV and Γ. They were interpolated to 4×4×4 wavevectors, with the long-ranged forces of the Born charges. A mode's diffusivity sums its couplings to the others by the heat flux, and we gave that sum's delta function a Gaussian's standard deviation of 0.97 meV, which is four spacings of the lower half of the modes. The modes have Bose–Einstein statistics, and the structure is frozen at every temperature. Anharmonicity, the long free paths of sound waves, any electrons' heat and a film's interfaces are left out.", "known_error": "It usually reads low, and it failed its check on films. For about 55 bulk oxide glasses at room temperature, it gave a median 0.8 of the measured value, and 0.65 to 1.1 for eight in ten. About a quarter of those were measured as diffusivities, which we multiplied by our own heat capacities. For 19 oxide and nitride films the median was 0.8 too, but that range was 0.5 to 1.6, and it predicted the changes between one laboratory's films no better than assuming none. In–Zn and In–Ga–Zn oxides read 0.45 to 0.75, and no oxide of Hf or Zr could be checked. Other temperatures are nearly unchecked, and the cold values can be much lower still, as Si₃N₄'s was at 100 K.", "at_300_k_w_per_m_k": 0.703, "along_x_y_and_z_at_300_k_w_per_m_k": [0.735, 0.663, 0.71], "by_temperature_w_per_m_k": {"100 K": 0.372, "150 K": 0.5, "200 K": 0.592, "250 K": 0.657, "300 K": 0.703, "400 K": 0.759, "500 K": 0.789, "600 K": 0.808}}, "dielectric_response": {"method": "Perturbation theory in r²SCAN+rVV10 by our DFT code, on a shifted 2×2×2 mesh, with the ions' part from the harmonic modes at Γ. One soft mode can dominate that part in a cell.", "known_error": "These weren't themselves checked against measurements. In 356 oxide cells both constants were a median 2% above those of a method in VASP, whose static constant erred by about 25% against measured oxides. That one was 1.6 to 1.8 times too high for five of nine films with much La or Zr, and only 0.4 to 0.6 of the four highest measured constants, those of Nb₂O₅, SrTa₂O₆, LaLuO₃ and a bismuth borate.", "electronic_dielectric_constant": 3.89, "static_dielectric_constant": 18.8, "mean_born_charges_e": {"Al": 2.74, "Hf": 4.6, "La": 4.1, "O": -2.4}}, "run_times": ["r²SCAN+rVV10 relaxation, perturbation theory with a field and Allen–Feldman sums in our DFT code (101 atoms): 802 s on 16 vCPUs (AMD EPYC)."]}